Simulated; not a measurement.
{"formula": "Ti2VAuN", "space_group": "P4/mmm", "property": "relaxed structure and formation energy", "method": {"name": "r²SCAN", "program": "our DFT code", "known_error": "On magnetic metals in our tests, it missed measured formation enthalpies by 0.08 eV per atom and volumes by 2% on average. Its competing phases and elements may have used any of our builds. Put on one zero, their energies agreed within 0.13 meV per atom in nine of ten, but about one magnetic run in fifty ended in another state."}, "notes": ["A learned potential took the relaxation's first steps, and DFT finished it. No distortion of lower symmetry was looked for, except any that an order of spins or orbitals brings, so the crystal may be unstable against one.", "The values with spin–orbit coupling rest on a further run, with no atom moved and the spins started along c. All the others leave it out. In our tests on six compounds, our DFT code and VASP differed by 0.01 eV per atom on average in the coupling's effect on the formation energy.", "The hull is built from a list of measured and predicted phases of these elements, in the same method. Most of those were relaxed by a learned potential and then loosely by DFT, which in a few left the potential's cell as it was.", "In our tests the cohesive energies of 22 transition metals missed by 0.4 eV per atom on average, and a compound carries its elements' errors in proportion.", "The states at the Fermi level are averaged over about 0.1 eV.", "The formation energy is relative to ω-Ti (lower in r²SCAN than its usual form), bcc V, fcc Au and N₂ molecules.", "Our list of phases has no other structure of this formula, so none was compared.", "r²SCAN can give a metal moments that are too large, or that the real one lacks, and can choose the wrong order."], "structure": {"cell": {"a": 4.119, "c": 3.995}, "sites": [["Ti", "2e", 0, 0.5, 0.5], ["V", "1a", 0, 0, 0], ["Au", "1c", 0.5, 0.5, 0], ["N", "1b", 0, 0, 0.5]], "relaxed_in": "r²SCAN", "before_relaxation": {"source": "a calculated one from the Alexandria database", "space_group": "P4/mmm", "cell": {"a": 4.18, "c": 3.906}, "sites": [["Ti", "2e", 0, 0.5, 0.5], ["V", "1a", 0, 0, 0], ["Au", "1c", 0.5, 0.5, 0], ["N", "1b", 0, 0, 0.5]]}}, "values": {"formation_energy_eV_per_atom": -1.054, "energy_above_hull_meV_per_atom": 0, "cohesive_energy_eV_per_atom": 5.5, "band_gap_eV": 0.0, "states_at_fermi_level_per_eV_per_atom": 0.49, "unenhanced_sommerfeld_coefficient_mJ_per_K2_per_mol_of_atoms": 1.16, "density_g_per_cm3": 8.76, "volume_Å3_per_atom": 13.56, "magnetic_order": "antiferromagnetic", "kind_of_order_is_decided_in_this_method": true, "net_moment_μB_per_formula_unit": 0.0, "formation_energy_with_spin_orbit_eV_per_atom": -1.075, "band_gap_with_spin_orbit_eV": 0.0, "states_at_fermi_level_with_spin_orbit_per_eV_per_atom": 0.49, "dimensions_of_bonding": 3, "is_polar": false, "nearest_neighbours_Å": {"V–N": 2.0, "Ti–N": 2.06, "Ti–Au": 2.87}, "neighbours": {"Ti": "2 N at 2.06 Å (180° apart), 4 V at 2.87 Å, 4 Au at 2.87 Å and 4 Ti at 2.91 Å", "V": "2 N at 2.00 Å (180° apart), 8 Ti at 2.87 Å and 4 Au at 2.91 Å", "Au": "8 Ti at 2.87 Å and 4 V at 2.91 Å [cuboctahedron]", "N": "2 V at 2.00 Å and 4 Ti at 2.06 Å [NV₂Ti₄ octahedron]"}, "shortest_distances_of_other_pairs_Å": {"V–V": 4.0, "Au–Au": 4.0}, "lowest_mixture_of_other_formulas": [{"formula": "Ti3AuN", "space_group": "Pm-3m", "share_of_atoms": 0.375, "formation_energy_eV_per_atom": -1.138, "structure_is_from": "Alexandria"}, {"formula": "TiVN", "space_group": "P4/nmm", "share_of_atoms": 0.375, "formation_energy_eV_per_atom": -1.349, "structure_is_from": "our own calculations"}, {"formula": "TiAu2", "space_group": "Cmcm", "share_of_atoms": 0.15, "formation_energy_eV_per_atom": -0.489, "structure_is_from": "our own calculations"}, {"formula": "V3Au", "space_group": "Pm-3n", "share_of_atoms": 0.1, "formation_energy_eV_per_atom": -0.121, "structure_is_from": "the Materials Project"}], "energy_above_that_mixture_meV_per_atom": -36}, "run_times": {"relaxation_and_ground_state": ["The learned potential PET-OMat, first guess at the structure, which DFT may not use (5 atoms): 9 s on 4 vCPUs (Intel Xeon).", "Our DFT code, r²SCAN single point, 12 runs: from 5 s (5 atoms, 128 k-points, spin-polarised) to 27 s (10 atoms, 648 k-points, spin-polarised) on 4 vCPUs, summing to 2.7 min.", "Our DFT code, r²SCAN relaxation (5 atoms, 588 k-points, spin-polarised, 5 steps): 17 s on 4 vCPUs (AMD EPYC).", "Our DFT code, r²SCAN relaxation, 2 runs (10 atoms, spin-polarised, 5 steps): 11 s (300 k-points) and 13 s (294 k-points) on 16 vCPUs (AMD EPYC).", "Our DFT code, r²SCAN single point with band energies (10 atoms, 648 k-points, bands at 165 k-points, spin-polarised): 14 s on 16 vCPUs (AMD EPYC).", "Our DFT code, r²SCAN single point with density of states (10 atoms, 128 k-points, 1,024-point k-mesh for the density of states, spin-polarised): 12 s on 16 vCPUs (AMD EPYC).", "Our DFT code, r²SCAN+SOC single point with density of states (10 atoms, 128 k-points, 1,024-point k-mesh for the density of states): 24 s on 16 vCPUs (AMD EPYC).", "Together these used 32 vCPU-minutes."]}}